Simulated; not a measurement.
{"formula": "AgCu2Cl6", "space_group": "P-1", "property": "band gap", "method": {"name": "HSE06, without phonons or spin–orbit coupling", "program": "dft", "known_error": "In our tests on 44 magnetic insulators of 3d metals, HSE06 missed the measured gap, mostly an edge of absorption, by 0.7 eV on average, and was usually too wide."}, "notes": ["The least direct gap is taken within one spin.", "HSE06's band edges were sought on its k-mesh, at points where the ground state's bands lie at or near their edges, and where its own levels pointed to a narrower gap. So a place that symmetry doesn't fix is usually taken from those bands, and is only rough.", "HSE06 can hold up moments and open a false gap in a compound of more than divalent copper that is really a metal.", "Coordinates of k are in the reciprocal axes of the conventional cell.", "The remaining notes are on the crystal's structure and ground state.", "r²SCAN binds monovalent Cu in halides too weakly against divalent Cu and the metal, by 0.3 to 0.5 eV for each Cu atom in our tests against measurement. So it makes the real CuCl, CuBr and CuI unstable, and halides with less Cu too stable.", "r²SCAN+rVV10 can choose the wrong magnetic order, or give one to a crystal that really has none."], "caution": "The crystal's structure or ground state is in some doubt; see the notes after the results.", "structure": {"cell": {"a": 5.969, "b": 6.139, "c": 6.282, "alpha": 84.26, "beta": 71.97, "gamma": 64.79}, "sites": [["Ag", "1a", 0, 0, 0], ["Cu", "2i", 0.1699, 0.6624, 0.4876], ["Cl", "2i", 0.0416, 0.4006, 0.7279], ["Cl", "2i", 0.2674, 0.9409, 0.2517], ["Cl", "2i", 0.379, 0.7055, 0.7187]], "relaxed_in": "r²SCAN+rVV10", "starting_structure": "a calculated one from the Alexandria database"}, "values": {"band_gap_eV": 1.1, "gap_type": "between opposite spins", "valence_top_at": "zone-boundary point k = (0.5, 0, 0)", "conduction_bottom_at": "zone-boundary point k = (0, 0.5, −0.5)", "least_direct_gap_eV": 1.79, "least_direct_gap_at": "near k = (0.24, −0.06, 0.37)", "sizes_of_the_largest_moments_within_atomic_spheres_μB": {"Cu": 0.66, "Ag": 0.4, "Cl": 0.19}}, "ground_state": {"method": "r²SCAN+rVV10", "program": "dft", "energy_above_hull_meV_per_atom": 16, "band_gap_eV": 0.24, "magnetic_order": "ferromagnetic"}, "notes_on_the_results": {"notes": ["The valence top is in the majority spin, and the conduction bottom in the other.", "The remaining notes are on the crystal's structure and ground state.", "The crystal's strongest bonds, judged by their lengths, formed layers before its relaxation, and now form a three-dimensional network."]}, "run_times": {"this_property": ["HSE06 single point with band energies, 3 runs (9 atoms, 48 k-points, spin-polarised): from 32 s (bands at 15 k-points) to 34 s (bands at 14 k-points) on 16 vCPUs (AMD EPYC), summing to 99 s."]}}